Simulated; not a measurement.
{"formula": "CoPt3", "space_group": "Pm-3m", "property": "a calculation that gave no result", "of": "relaxed structure and ground state", "method": {"name": "rVV10", "program": "VASP 6.6.1", "in_general": "The crystal is relaxed with density functional theory in VASP, a plane-wave PAW code, using rVV10, a nonlocal van der Waals functional, with spin. DFT starts from a learned potential's guess (PET-MAD or PET-OMat) where that lies near the starting structure, and from the starting structure too where the guess goes far. A few collinear magnetic orders are tried wherever a moment survives, and the relaxation keeps the starting symmetry unless such an order lowers it. All this is at 0 K, for perfectly ordered crystals, without zero-point energy, spin–orbit coupling or a Hubbard U. VASP gives the energies, forces and stresses, and our own optimiser moves the atoms and the cell, with the stress corrected for the finite cutoff."}, "notes": ["Its times may leave out other runs that it had begun."], "structure": {"relaxed_in": null, "starting_structure": "a measured one from the Crystallography Open Database", "before_relaxation": {"space_group": "Pm-3m", "cell": {"a": 3.831}, "sites": [["Co", "1a", 0, 0, 0], ["Pt", "3c", 0, 0.5, 0.5]]}}, "notes_on_the_results": {"notes": ["The structure did not settle into a minimum."]}, "run_times": {"this_calculation": ["VASP, rVV10 single point, 10 runs: from 21 s (4 atoms, 500 k-points, light settings) to 16 min (8 atoms, 250 k-points, spin-polarised, light settings) on 16 vCPUs (AMD EPYC), summing to 33 min.", "VASP, rVV10 single point (16 atoms, 128 k-points, spin-polarised, light settings): 18 min on 32 vCPUs (Intel Xeon).", "The learned potential PET-OMat, finite-difference Hessian to precondition DFT's relaxation, 2 runs (4 atoms): 8 to 9 s each on 4 vCPUs (AMD EPYC).", "VASP, rVV10 relaxation (4 atoms, 500 k-points, spin-polarised, 3 steps): 3.2 min on 16 vCPUs (Intel Xeon).", "VASP, rVV10 relaxation, unconverged, 2 runs (4 atoms, 2,048 k-points, spin-polarised, 26 steps): 21 to 33 min each on 16 vCPUs.", "Together these used 34 vCPU-hours."]}}